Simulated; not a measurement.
{"formula": "TaTe2", "space_group": "C2/m", "property": "orbital make-up of the electronic states", "method": {"name": "r²SCAN+rVV10, with Löwdin's projections of the states", "program": "our DFT code", "known_error": "In our tests on 61 crystals, our DFT code and VASP agreed within 0.05 eV on a centre and 1 point on a share nine times in ten, but another choice of orbitals often changes a share by 10 to 60% of itself, and typically moves a centre by 0.1 eV, or by 0.3 for an early metal's d and 0.7 for a metal's p."}, "notes": ["Our DFT code projects the states on free atoms' orbitals, made orthogonal by Löwdin's method, and our own script averages over energy, so counts and shares are approximate.", "A shell's centre is the mean energy of the middle 80% of its filled states, over all its element's atoms, and its marks are the means around their 10% and 90% points. Its count includes its share of the bonds, so a formally empty shell has one too.", "Energies are from the Fermi level, and states are counted down to −17 eV. A shell may have gaps between its marks, so its centre is a mean and needn't be a level. Weight in a distant band can pull a mark far out, and the centre too.", "Densities of states are of both spins, and are converged to about 5%, except beside narrow peaks and in dips. Those at the Fermi level are averaged over about 0.1 eV, so beside a steep edge they take in its tail.", "The rest of the states lies in shells that aren't named, such as most elements' outer s, or in no orbital, as between the atoms. Most metals' empty p shells aren't projected on, so their neighbours' counts and shares take in part of that weight.", "These states are calculated without spin–orbit coupling, which would split Ta 5d and Te 5p.", "The remaining notes are on the crystal's structure and ground state.", "A crystal with this formula and space group has been made, but this one began from another, predicted structure, and needn't have the same arrangement of atoms."], "caution": "The crystal's structure or ground state is in some doubt; see the notes after the results.", "values": {"filled_shells": {"Ta 5d": {"electrons_per_atom": 4.0, "centre_eV": -2.68, "lower_mark_eV": null, "upper_mark_eV": -0.5}, "Te 5s": {"electrons_per_atom": 1.8, "centre_eV": -11.55, "lower_mark_eV": -12.8, "upper_mark_eV": -7.2}, "Te 5p": {"electrons_per_atom": 4.2, "centre_eV": -3.25, "lower_mark_eV": -5.5, "upper_mark_eV": -1.2}}, "states_at_the_fermi_level_per_eV_per_atom": 0.019, "mean_states_per_eV_per_atom_in_ranges_from_the_fermi_level": {"−1.5 to 0 eV": 0.56, "−0.3 to 0 eV": 0.13, "0 to 0.3 eV": 0.051, "0 to 1.5 eV": 0.46}, "shares_at_the_fermi_level_percent": {"Ta 5d": 61, "Te 5p": 31, "Te 5s": 1, "the rest": 8}, "states_at_the_fermi_level_per_eV_per_atom_of_its_element": {"Ta 5d": 0.035, "Te 5s": 0.0, "Te 5p": 0.009}}, "structure": {"cell": {"a": 13.166, "b": 3.659, "c": 7.365, "beta": 111.23}, "sites": [["Ta", "4i", 0.1179, 0, 0.0509], ["Te", "4i", 0.2148, 0, 0.7574], ["Te", "4i", 0.4746, 0, 0.7561]], "relaxed_in": "r²SCAN+rVV10", "starting_structure": "a calculated one from the Alexandria database"}, "ground_state": {"method": "r²SCAN+rVV10", "program": "our DFT code", "energy_above_hull_meV_per_atom": 35, "magnetic_order": "none"}, "notes_on_the_results": {"notes": ["Part of Ta 5d lies far down, among the s bands, which pull its lower mark down to −7.5 eV, so that isn't given as a value.", "Within 1.5 eV of the Fermi level the density of states, per eV and atom and averaged over about 0.1 eV, is highest (0.94) at −0.45 eV. It stays above half of that from −0.83 to −0.28 eV. Within 1.5 eV of the Fermi level it is lowest (0.017) at +0.05 eV.", "The remaining notes are on the crystal's structure and ground state.", "The crystal lies 35 meV per atom above another structure of this formula, one from the Materials Project in space group C2/m too but with its atoms arranged differently.", "The ground state's bands, in r²SCAN+rVV10, touch or overlap only slightly, and that functional can close a real gap."]}, "run_times": {"this_property": ["Our DFT code, r²SCAN+rVV10 single point with density of states (6 atoms, 320 k-points, 3,610-point k-mesh for the density of states): 24 s on 16 vCPUs (AMD EPYC)."]}}